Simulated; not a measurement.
{"material": "Au4Al", "space_group": "P2_13 (198)", "method": "Plane-wave PAW DFT in our DFT code, on a perfect, fully ordered crystal, which may really be disordered, or stable only at another pressure or temperature. The main method, r²SCAN, relaxed it at 0 K within its space group, and searched its primitive cell for a lower electronic or magnetic state. Its Fermi surface is in r²SCAN, PBEsol, LAK (the meta-GGA of Lebeda, Aschebrock and Kümmel), HSE06 and r²SCAN with spin–orbit coupling, all from that structure and any moments, with no further search. Spin–orbit coupling is left out unless it's named. The interpolated bands were cut into sheets at a row of energies, for a thermal mean at 295 K, and Chambers's formula was summed over the electrons' semiclassical orbits on them, without magnetic breakdown. Except in any section on phonons, the scattering isn't calculated. Every state is assumed to have either the same mean free path λ or the same relaxation time, whose size then cancels from the weak-field Hall coefficient. In r²SCAN with spin–orbit coupling the sheets are the program's coarser ones, since the run with the usual ones failed. The Hall tensors for assumed scattering in r²SCAN with spin–orbit coupling, at 295 K, and any bands' parts of them, come instead from further runs, in which our own code summed the weak-field limit of Chambers's formula over the sheets' triangles, with no orbits. Those sheets were cut at the usual accuracy.", "definitions": "The Hall tensor R is that of E = (R B) × J, and is negative for electrons. Its mean is a third of its trace. The Hall density is 1/|eR|, from that mean, and counts the carriers only for a single round pocket. ρλ is the resistivity times an equal path, and its mean is that of the mean conductivity. The Hall mobility is the size of the mean R over the mean resistivity, so in an anisotropic metal it mixes directions. It's left out where the anisotropy is extreme, or puts it above the mobility for every choice of axes. The ballistic conductance is per area of the named plane. x lies along a, y in the plane of a and b, and z at right angles to both.", "tests": "Our tests, as shares of a Hall tensor's largest component (or of 0.5e-10 m³/C, if that is more), for assumed scattering: in the main method, finer meshes and sheets moved about 4,000 metals' tensors at 0 K by a median 0.3%, about one in 100 by over 10%, and the worst by 56%. Our own sum over the triangles stands in for the orbits where the usual sheets failed, where ρλ differs over tenfold between directions, or where the tensors at 0 and 295 K lie very far apart. In PBEsol, VASP with BoltzTraP2 repeated 131 cells of up to 8 atoms within a median 2.5% for equal paths and 5% for equal times, though a tenth were over about 20% off, and the worst 73%. The finer settings moved the mean transverse magnetoresistance at 100 T nm by a median 0.3% of itself and up to 20%, where it's over 0.001%. HSE06's k-mesh is twice as coarse as the others', and neither it nor the phonons' meshes were tested.", "lab_check": "Our Hall coefficients missed their lab check, which was fixed beforehand for equal paths. In 15 nonmagnetic compounds at room temperature, two of them silicides and none an aluminide, the main method's differed from the measured ones by a median 59%, with one sign wrong, and 5 of 14 elements' signs were wrong too. For equal times the compounds' differed by 57%, with no sign wrong. With the phonons' own scattering they differed by 39%, with no sign wrong, in the 14 that gave a value. Most of the measurements are of films or were read off figures, and three doubtful ones were left out. Other studies of three of our worst misses, which we looked for only afterwards, differ from those used by up to tenfold and lie nearer to ours, so these figures may overstate our errors up to twofold.", "series": ["The Al–Au system: Hall coefficients"], "doubts": ["Some of these results are doubtful; see the notes after them."], "with_the_phonons'_scattering": "Its phonons weren't calculated, so its stability is unchecked too.", "Hall_coefficient_at_295_K_for_assumed_scattering_1e-10_m3_C": {"r²SCAN": {"equal_mean_free_paths": 0.961, "equal_relaxation_times": -3.06}, "PBEsol": {"equal_mean_free_paths": 1.09, "equal_relaxation_times": -3.61}, "LAK": {"equal_mean_free_paths": -0.399, "equal_relaxation_times": -3.15}, "HSE06": {"equal_mean_free_paths": 2.75, "equal_relaxation_times": -2.11}, "r²SCAN with spin–orbit coupling": {"equal_mean_free_paths": 0.725, "equal_relaxation_times": -3.95}}, "its_mean_for_equal_paths": {"sign": "The methods disagree on its sign.", "range_across_methods_1e-10_m3_C": 3.15, "as_percent_of_their_mean_size": 270.0, "equal_times_give_the_opposite_sign_in": ["r²SCAN", "PBEsol", "HSE06", "r²SCAN with spin–orbit coupling"]}, "from_that_mean": {"LAK": {"sign": "as of electrons", "Hall_density_1e22_per_cm3": 15.7, "Hall_density_per_atom": 2.66, "Hall_mobility_for_each_nm_of_path_cm2_V_s": 0.177}}, "by_band_in_r²SCAN_for_equal_paths": {"about": "The bands near the Fermi level, upwards in energy, but for those with next to no part. Two that a screw axis sticks together on a face of the zone count as one.", "bands": [{"percent_of_the_conductivity": 3.3, "part_of_the_mean_Hall_coefficient_1e-10_m3_C": 1.12}, {"percent_of_the_conductivity": 7.9, "part_of_the_mean_Hall_coefficient_1e-10_m3_C": 1.79}, {"percent_of_the_conductivity": 31.5, "part_of_the_mean_Hall_coefficient_1e-10_m3_C": 4.07}, {"percent_of_the_conductivity": 57.2, "part_of_the_mean_Hall_coefficient_1e-10_m3_C": -5.99}, {"percent_of_the_conductivity": 0.1, "part_of_the_mean_Hall_coefficient_1e-10_m3_C": -0.031}]}, "magnetoresistance": {"about": "The rise of the resistivity in a field, in % and to no finer than 0.001, for equal paths. It depends only on the field times the path. A mean is over fields and currents along x, y and z. These values have no lab check.", "transverse_mean": {"r²SCAN": {"100 T nm": 4.1, "1000 T nm": 100.0}, "PBEsol": {"100 T nm": 3.8, "1000 T nm": 98.0}, "LAK": {"100 T nm": 4.2, "1000 T nm": 110.0}, "HSE06": {"100 T nm": 3.8, "1000 T nm": 94.0}, "r²SCAN with spin–orbit coupling": {"100 T nm": 4.6, "1000 T nm": 100.0}}, "longitudinal_mean": {"r²SCAN": {"100 T nm": 1.9, "1000 T nm": 28.0}, "PBEsol": {"100 T nm": 1.9, "1000 T nm": 26.0}, "LAK": {"100 T nm": 2.0, "1000 T nm": 30.0}, "HSE06": {"100 T nm": 1.9, "1000 T nm": 27.0}, "r²SCAN with spin–orbit coupling": {"100 T nm": 2.0, "1000 T nm": 24.0}}}, "Fermi_surface": {"r²SCAN": {"rho_lambda_1e-16_ohm_m2": 21.6, "mean_speed_1e5_m_s": 5.93, "ballistic_conductance_1e15_S_m2": {"(001)": 0.343, "(110)": 0.349, "(111)": 0.352}}, "PBEsol": {"rho_lambda_1e-16_ohm_m2": 20.8, "mean_speed_1e5_m_s": 5.76, "ballistic_conductance_1e15_S_m2": {"(001)": 0.355, "(110)": 0.363, "(111)": 0.366}}, "LAK": {"rho_lambda_1e-16_ohm_m2": 22.5, "mean_speed_1e5_m_s": 5.93, "ballistic_conductance_1e15_S_m2": {"(001)": 0.329, "(110)": 0.333, "(111)": 0.336}}, "HSE06": {"rho_lambda_1e-16_ohm_m2": 21.8, "mean_speed_1e5_m_s": 6.59, "ballistic_conductance_1e15_S_m2": {"(001)": 0.34, "(110)": 0.344, "(111)": 0.348}}, "r²SCAN with spin–orbit coupling": {"rho_lambda_1e-16_ohm_m2": 22.7, "mean_speed_1e5_m_s": 5.57, "ballistic_conductance_1e15_S_m2": {"(001)": 0.323, "(110)": 0.331, "(111)": 0.335}}}, "at_0_K": {"Hall_coefficient_1e-10_m3_C": {"r²SCAN": {"equal_mean_free_paths": 3.62, "equal_relaxation_times": -2.65}}, "largest_change_of_a_component_with_finer_meshes_and_sheets_in_r²SCAN": {"equal_mean_free_paths": {"1e-10_m3_C": 0.022, "percent_of_the_largest_component": 0.6}, "equal_relaxation_times": {"1e-10_m3_C": 0.006, "percent_of_the_largest_component": 0.2}}}, "copper_calculated_likewise": {"Hall_coefficient_at_295_K_1e-10_m3_C": {"with_the_phonons'_scattering": {"r²SCAN": -0.399, "PBEsol": -0.389, "RPBE": -0.477}, "equal_mean_free_paths": {"r²SCAN": -0.357, "PBEsol": -0.358, "LAK": -0.35, "HSE06": -0.375}, "equal_relaxation_times": {"r²SCAN": -0.452, "PBEsol": -0.453, "LAK": -0.444, "HSE06": -0.472}}, "transverse_magnetoresistance_at_100_T_nm_percent": {"r²SCAN": 0.027, "PBEsol": 0.027, "LAK": 0.027, "HSE06": 0.028}}, "structure_in_r²SCAN": {"conventional_cell": {"lengths_A": [6.9782, 6.9782, 6.9782], "angles_deg": [90.0, 90.0, 90.0]}, "primitive_vectors_A": [[6.9782, 0.0, 0.0], [0.0, 6.9782, 0.0], [0.0, 0.0, 6.9782]], "fractional_sites": [["Au", 0.0669, 0.0669, 0.0669], ["Au", 0.4331, 0.9331, 0.5669], ["Au", 0.9331, 0.5669, 0.4331], ["Au", 0.5669, 0.4331, 0.9331], ["Au", 0.0345, 0.863, 0.6986], ["Au", 0.4655, 0.137, 0.1986], ["Au", 0.9655, 0.363, 0.8014], ["Au", 0.5345, 0.637, 0.3014], ["Au", 0.6986, 0.0345, 0.863], ["Au", 0.1986, 0.4655, 0.137], ["Au", 0.8014, 0.9655, 0.363], ["Au", 0.3014, 0.5345, 0.637], ["Au", 0.863, 0.6986, 0.0345], ["Au", 0.137, 0.1986, 0.4655], ["Au", 0.363, 0.8014, 0.9655], ["Au", 0.637, 0.3014, 0.5345], ["Al", 0.6856, 0.6856, 0.6856], ["Al", 0.8144, 0.3144, 0.1856], ["Al", 0.3144, 0.1856, 0.8144], ["Al", 0.1856, 0.8144, 0.3144]]}, "notes_on_the_results": {"doubts": ["In HSE06 the program warned of a possible lower state, with a gap or unpaired spins, though true metals can get that warning too. None was searched for.", "The mean Hall coefficient's sign depends on the scattering: r²SCAN's for equal paths is the opposite of that for equal times, and so may be wrong.", "In r²SCAN its bands' parts of the mean Hall coefficient for equal paths nearly cancel, so unequal scattering could change even its sign.", "In r²SCAN with spin–orbit coupling the Hall tensor's terms change sharply with energy, which our row of energies may not resolve, so at 295 K it may be 10% off or more."]}, "run_times": ["r²SCAN relaxation of the crystal, with a search for lower electronic states, in our DFT code (20 atoms): 443 s on 32 vCPUs (Intel Xeon).", "r²SCAN Fermi sheets at 295 K, with their orbits in a magnetic field, in our DFT code (20 atoms): 300 s on 16 vCPUs (AMD EPYC).", "r²SCAN Fermi sheets at 0 K, with their orbits in a magnetic field, in our DFT code, 2 runs (20 atoms): 31 to 258 s each on 16 vCPUs (AMD EPYC 9R45, Intel Xeon).", "PBEsol Fermi sheets at 295 K, with their orbits in a magnetic field, in our DFT code (20 atoms): 543 s on 16 vCPUs (Intel Xeon).", "LAK Fermi sheets at 295 K, with their orbits in a magnetic field, in our DFT code (20 atoms): 155 s on 16 vCPUs (AMD EPYC 9R45).", "HSE06 Fermi sheets at 295 K, with their orbits in a magnetic field, in our DFT code (20 atoms): 561 s on 16 vCPUs (AMD EPYC 9755).", "r²SCAN with spin–orbit coupling Fermi sheets at 295 K, with their orbits in a magnetic field, in our DFT code, in which at least one calculation stopped for want of memory: 3,040 s on 16 vCPUs (Intel Xeon).", "r²SCAN with spin–orbit coupling Fermi sheets at 295 K, with their orbits in a magnetic field, in our DFT code (20 atoms): 538 s on 16 vCPUs (Intel Xeon).", "r²SCAN with spin–orbit coupling Fermi sheets at 295 K, for the sum over their triangles, in our DFT code, in which at least one calculation stopped for want of memory: 800 s on 16 vCPUs (Intel Xeon).", "r²SCAN with spin–orbit coupling Fermi sheets at 295 K, for the sum over their triangles, in our DFT code (20 atoms): 2,668 s on 32 vCPUs (AMD EPYC)."]}